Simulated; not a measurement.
{"material": "ScRh₃ on CdZnTe₂(001)", "family": "metallic compounds on III–V and II–VI semiconductors", "design": {"semiconductor": "CdZnTe2", "face": "(001)", "contact": "ScRh3"}, "name": "ScRh₃ on CdZnTe₂(001)", "semiconductor": "CdZnTe2", "semiconductor_face": "(001)", "contact": "ScRh3", "contact_structure": "relaxed from COD 2310176", "contact_space_group": "Pm-3m", "spin": "none, so any magnetic order is left out", "terminating_element": null, "segregated_element": null, "method": "Periodic cells of alternating semiconductor and contact, each with two interfaces and its own orientation of the contact, which takes the strain. The learned potential PET-MAD chose each cell's endings and arrangement. Our DFT code then relaxed all but the semiconductor's middle in r²SCAN (PAW, 480 eV). A barrier joins r²SCAN's Fermi level to the bulk's HSE06 band edges through the electrostatic potential in that middle, with spin–orbit coupling in the valence edge. It and the interface energy are means of the cell's two interfaces. The interface energy is against the bulk semiconductor and the strained contact, whose strain energy is the learned potential's, at the chemical potentials given, which are in the middle of any range that is left free, and against the pure element for any added atoms. That with no reservoir has each cell at the potentials that favour it least, of those that the two crystals allow with the difference between the two mixed elements held as given. A relaxation has settled once its forces are under 0.12 eV/Å and the next step promises under 0.03 eV, or once they are under 0.35 eV/Å and two steps have gained under 0.03 eV.", "check_against_measurements": {"summary": "This method failed its comparison with measurements on such contacts. Against 47 published barriers of cleanly laid contacts on III–V crystals, nearly all pure metals and two on an antimony-covered face, it was 0.30 eV off (root mean square), and 0.19 eV too low on average. The difference between two contacts on one crystal was 0.22 eV off, which is worse than the 0.17 eV of predicting none, though the difference between two semiconductors under one metal did beat that. These compounds, the ordered alloys and interface energies are unchecked. So these values are this method's, and aren't known to be a real contact's.", "properties": {}}, "notes": ["with one cell, the barrier is that of the arrangement found, and another search could give a different one", "every interface is clean and at 0 K; the search lets the outer 3 to 4 Å of each crystal mix, which for a reactive metal can take up most or all of the contact, as that may be only 11 Å thick", "the search is short and can miss the lowest arrangement, and the barriers have no image lowering or band bending", "the k-mesh is shifted to leave out the zone's centre, so states at a band's very edge aren't sampled; a negative barrier means that the Fermi level lies in the band, and its size is rough", "VASP supplied the band edges' small steps from the k-mesh to the true extrema, and the spin–orbit shift", "the two mixed elements' chemical potentials differ as the energies of formation of CdTe and ZnTe do, or as nearly as the contact allows", "CdZnTe₂ is an ordered crystal, which stands for the alloy with equal parts", "a parent compound's calculated gap is 0.2 to 0.4 eV too narrow, so this crystal's is probably narrower than the real alloy's", "the comparison with measurements above has no II–VI crystal; in a separate one, electron barriers on ZnS, ZnTe and CdTe were nearly 0.4 eV too low"], "caution": "Some of these results are doubtful; see the notes after them.", "electron_barrier_eV": 0.48, "hole_barrier_eV": 0.99, "hse06_band_gap_eV": 1.48, "interface_energy_J_per_m2": 0.18, "interface_energy_with_no_reservoir_J_per_m2": 1.28, "values_are": "means over the cells", "cells_without_a_result": 0, "barrier_standard_error_eV": 0.14, "barrier_standard_error_is": "from the 0.14 eV by which such a contact's cells usually scatter", "chemical_potentials_against_the_elements_eV": {"Cd": -0.56, "Zn": -0.56, "Te": -0.56, "Sc": -1.31, "Rh": -0.44}, "cells": [{"contact_face": "(100)", "contact_strains_percent": [2.6, 2.6], "area_angstrom2": 79.8, "formula": "Cd16Rh49Sc23Te36Zn16", "electron_barrier_eV": 0.48, "hole_barrier_eV": 0.99, "interface_energy_J_per_m2": 0.18, "rough_electron_barriers_at_the_semiconductors_upper_and_lower_faces_from_the_field_in_its_middle_eV": [0.56, 0.41], "k_mesh": [4, 4, 1], "largest_force_eV_per_angstrom": 0.052, "relaxation_settled": true, "thickest_mixed_layer_angstrom": 0.9, "contact_atoms": 72, "contact_atoms_over_3.6_angstrom_from_the_semiconductors": 50, "structure_from_the_learned_potential": {"lattice_angstrom": [[8.936, 0.0, 0.0], [0.0, 8.936, 0.0], [-2.234, -3.451, 40.642]], "species": ["Rh", "Rh", "Rh", "Rh", "Rh", "Rh", "Rh", "Rh", "Rh", "Rh", "Sc", "Sc", "Sc", "Sc", "Sc", "Rh", "Rh", "Rh", "Rh", "Rh", "Te", "Te", "Te", "Te", "Cd", "Sc", "Cd", "Sc", "Cd", "Cd", "Te", "Te", "Te", "Te", "Zn", "Zn", "Zn", "Zn", "Te", "Te", "Te", "Te", "Cd", "Cd", "Cd", "Cd", "Te", "Te", "Te", "Te", "Zn", "Zn", "Zn", "Zn", "Te", "Te", "Te", "Te", "Cd", "Cd", "Cd", "Cd", "Te", "Te", "Te", "Te", "Zn", "Zn", "Zn", "Zn", "Te", "Te", "Te", "Te", "Cd", "Cd", "Cd", "Cd", "Te", "Te", "Te", "Te", "Zn", "Zn", "Zn", "Sc", "Te", "Te", "Te", "Zn", "Te", "Rh", "Rh", "Rh", "Rh", "Sc", "Sc", "Sc", "Sc", "Sc", "Rh", "Rh", "Rh", "Rh", "Rh", "Rh", "Rh", "Rh", "Rh", "Rh", "Sc", "Sc", "Sc", "Sc", "Sc", "Rh", "Rh", "Rh", "Rh", "Rh", "Rh", "Rh", "Rh", "Rh", "Rh", "Rh", "Rh", "Rh", "Rh", "Rh", "Sc", "Sc", "Sc", "Sc", "Sc", "Rh", "Rh", "Rh", "Rh", "Rh"], "cartesian_positions_angstrom": [[1.173, 8.713, -16.543], [3.928, 7.826, -16.539], [2.993, 5.141, -16.531], [4.803, 1.569, -16.523], [6.587, 6.908, -16.51], [8.355, 3.369, -16.505], [5.694, 4.236, -16.504], [0.29, 6.03, -16.5], [2.082, 2.485, -16.494], [7.459, 0.677, -16.481], [2.956, 0.646, -14.826], [4.792, 6.012, -14.79], [8.35, 7.796, -14.744], [1.184, 4.326, -14.734], [6.607, 2.484, -14.729], [2.087, 6.933, -14.598], [3.926, 3.294, -14.565], [5.66, 8.744, -14.504], [0.285, 1.578, -14.508], [7.49, 5.199, -14.243], [2.126, 2.492, -12.734], [3.796, 7.775, -12.716], [5.463, 4.242, -12.554], [7.453, 0.527, -12.534], [0.552, 6.266, -12.43], [4.728, 1.499, -12.11], [8.351, 3.561, -12.072], [6.42, 6.818, -11.758], [2.224, 7.628, -10.149], [2.126, 1.394, -9.963], [8.554, 6.654, -9.509], [8.584, 2.434, -9.348], [4.738, 2.14, -9.248], [4.684, 6.595, -9.279], [-0.06, 0.014, -7.937], [-0.018, 4.532, -7.83], [4.514, -0.104, -7.81], [4.491, 4.41, -7.825], [6.702, 8.936, -6.376], [6.702, 4.468, -6.376], [2.234, 0.0, -6.376], [2.234, 4.468, -6.376], [6.702, 6.702, -4.653], [6.702, 2.234, -4.653], [2.234, 6.702, -4.653], [2.234, 2.234, -4.653], [8.936, 6.702, -2.929], [0.0, 2.234, -2.929], [4.468, 6.702, -2.929], [4.468, 2.234, -2.929], [0.0, 0.0, -1.464], [0.0, 4.468, -1.464], [4.468, 0.0, -1.464], [4.468, 4.468, -1.464], [6.702, 8.936, 0.0], [6.702, 4.468, 0.0], [2.234, 0.0, 0.0], [2.234, 4.468, 0.0], [6.702, 6.702, 1.724], [6.702, 2.234, 1.724], [2.234, 6.702, 1.724], [2.234, 2.234, 1.724], [8.936, 6.702, 3.447], [0.0, 2.234, 3.447], [4.468, 6.702, 3.447], [4.468, 2.234, 3.447], [0.0, 0.0, 4.912], [0.0, 4.468, 4.912], [4.468, 0.0, 4.912], [4.468, 4.468, 4.912], [6.702, 8.936, 6.376], [6.702, 4.468, 6.376], [2.234, 0.0, 6.376], [2.234, 4.468, 6.376], [6.722, 6.701, 8.145], [6.6, 2.211, 8.087], [2.254, 6.685, 8.105], [2.181, 2.231, 8.056], [0.048, 7.25, 9.701], [4.363, 2.046, 9.844], [-0.044, 2.408, 9.818], [4.484, 6.354, 9.954], [0.193, 4.881, 10.508], [3.97, 8.666, 11.048], [0.317, 1.988, 12.428], [4.832, 3.135, 12.505], [2.082, 4.309, 12.613], [7.452, 4.97, 12.638], [6.168, 0.102, 12.731], [4.942, 6.163, 12.741], [1.892, 8.725, 12.821], [8.866, 3.454, 14.48], [6.909, 7.05, 14.531], [3.534, 5.236, 14.602], [5.208, 1.772, 14.639], [0.794, 6.291, 14.625], [2.5, 2.291, 14.719], [4.124, 8.035, 14.747], [8.046, 0.787, 14.784], [6.099, 4.364, 14.987], [1.652, 4.365, 16.454], [7.984, 5.305, 16.481], [6.143, 8.802, 16.499], [7.08, 2.547, 16.538], [8.817, 7.925, 16.549], [5.186, 6.22, 16.548], [4.266, 3.425, 16.565], [2.505, 7.028, 16.58], [0.785, 1.698, 16.592], [3.441, 0.773, 16.642], [0.753, 6.12, 18.455], [6.131, 4.387, 18.41], [2.53, 2.619, 18.472], [7.898, 0.788, 18.454], [4.36, 7.94, 18.47], [3.424, 5.27, 18.421], [8.805, 3.498, 18.427], [5.261, 1.691, 18.42], [1.634, 8.816, 18.412], [7.033, 7.047, 18.425], [2.548, 7.044, 20.346], [7.905, 5.261, 20.336], [4.34, 3.491, 20.309], [0.757, 1.69, 20.34], [6.132, 8.838, 20.341], [1.647, 4.374, 20.364], [7.013, 2.592, 20.31], [3.446, 0.796, 20.32], [8.807, 7.943, 20.345], [5.241, 6.157, 20.314], [0.754, 6.175, 22.238], [6.106, 4.37, 22.219], [2.564, 2.576, 22.22], [7.906, 0.8, 22.227], [4.341, 7.94, 22.227], [3.457, 5.259, 22.235], [8.788, 3.478, 22.253], [5.234, 1.676, 22.231], [1.66, 8.844, 22.245], [7.003, 7.053, 22.248]]}, "structure_relaxed_in_r2scan": {"lattice_angstrom": [[8.936, 0.0, 0.0], [0.0, 8.936, 0.0], [-2.233, -3.451, 40.62]], "species": ["Rh", "Rh", "Rh", "Rh", "Rh", "Rh", "Rh", "Rh", "Rh", "Rh", "Sc", "Sc", "Sc", "Sc", "Sc", "Rh", "Rh", "Rh", "Rh", "Rh", "Te", "Te", "Te", "Te", "Cd", "Sc", "Cd", "Sc", "Cd", "Cd", "Te", "Te", "Te", "Te", "Zn", "Zn", "Zn", "Zn", "Te", "Te", "Te", "Te", "Cd", "Cd", "Cd", "Cd", "Te", "Te", "Te", "Te", "Zn", "Zn", "Zn", "Zn", "Te", "Te", "Te", "Te", "Cd", "Cd", "Cd", "Cd", "Te", "Te", "Te", "Te", "Zn", "Zn", "Zn", "Zn", "Te", "Te", "Te", "Te", "Cd", "Cd", "Cd", "Cd", "Te", "Te", "Te", "Te", "Zn", "Zn", "Zn", "Sc", "Te", "Te", "Te", "Zn", "Te", "Rh", "Rh", "Rh", "Rh", "Sc", "Sc", "Sc", "Sc", "Sc", "Rh", "Rh", "Rh", "Rh", "Rh", "Rh", "Rh", "Rh", "Rh", "Rh", "Sc", "Sc", "Sc", "Sc", "Sc", "Rh", "Rh", "Rh", "Rh", "Rh", "Rh", "Rh", "Rh", "Rh", "Rh", "Rh", "Rh", "Rh", "Rh", "Rh", "Sc", "Sc", "Sc", "Sc", "Sc", "Rh", "Rh", "Rh", "Rh", "Rh"], "cartesian_positions_angstrom": [[1.175, 8.708, -16.526], [3.922, 7.826, -16.543], [2.99, 5.136, -16.524], [4.811, 1.563, -16.515], [6.59, 6.904, -16.482], [8.356, 3.37, -16.485], [5.708, 4.217, -16.495], [0.281, 6.026, -16.48], [2.086, 2.48, -16.488], [7.473, 0.686, -16.475], [2.966, 0.649, -14.859], [4.785, 5.998, -14.83], [8.348, 7.808, -14.768], [1.192, 4.322, -14.765], [6.601, 2.464, -14.75], [2.101, 6.937, -14.603], [3.916, 3.315, -14.582], [5.668, 8.722, -14.514], [0.3, 1.581, -14.506], [7.454, 5.201, -14.228], [2.154, 2.484, -12.751], [3.79, 7.767, -12.754], [5.455, 4.225, -12.565], [7.433, 0.512, -12.535], [0.549, 6.261, -12.459], [4.724, 1.467, -12.073], [8.362, 3.52, -12.161], [6.402, 6.819, -11.835], [2.203, 7.678, -10.121], [2.142, 1.415, -9.965], [8.544, 6.637, -9.516], [8.577, 2.438, -9.356], [4.761, 2.178, -9.23], [4.684, 6.597, -9.299], [-0.074, 0.03, -7.967], [-0.015, 4.524, -7.84], [4.516, -0.096, -7.834], [4.487, 4.436, -7.825], [6.702, 8.936, -6.376], [6.702, 4.468, -6.376], [2.234, 0.0, -6.376], [2.234, 4.468, -6.376], [6.702, 6.702, -4.653], [6.702, 2.234, -4.653], [2.234, 6.702, -4.653], [2.234, 2.234, -4.653], [8.936, 6.702, -2.929], [0.0, 2.234, -2.929], [4.468, 6.702, -2.929], [4.468, 2.234, -2.929], [0.0, 0.0, -1.464], [0.0, 4.468, -1.464], [4.468, 0.0, -1.464], [4.468, 4.468, -1.464], [6.702, 8.936, 0.0], [6.702, 4.468, 0.0], [2.234, 0.0, 0.0], [2.234, 4.468, 0.0], [6.702, 6.702, 1.724], [6.702, 2.234, 1.724], [2.234, 6.702, 1.724], [2.234, 2.234, 1.724], [8.936, 6.702, 3.447], [0.0, 2.234, 3.447], [4.468, 6.702, 3.447], [4.468, 2.234, 3.447], [0.0, 0.0, 4.912], [0.0, 4.468, 4.912], [4.468, 0.0, 4.912], [4.468, 4.468, 4.912], [6.702, 8.936, 6.376], [6.702, 4.468, 6.376], [2.234, 0.0, 6.376], [2.234, 4.468, 6.376], [6.707, 6.7, 8.16], [6.598, 2.214, 8.101], [2.251, 6.686, 8.12], [2.174, 2.234, 8.072], [0.038, 7.242, 9.701], [4.356, 2.056, 9.838], [-0.046, 2.375, 9.816], [4.479, 6.346, 9.955], [0.163, 4.861, 10.496], [3.989, 8.669, 11.056], [0.291, 1.984, 12.463], [4.801, 3.191, 12.531], [2.048, 4.318, 12.65], [7.458, 4.96, 12.658], [6.198, 0.107, 12.718], [4.976, 6.193, 12.82], [1.927, 8.712, 12.833], [8.876, 3.464, 14.491], [6.907, 7.072, 14.513], [3.527, 5.224, 14.612], [5.188, 1.775, 14.576], [0.796, 6.308, 14.636], [2.504, 2.284, 14.747], [4.132, 8.048, 14.8], [8.039, 0.784, 14.832], [6.107, 4.361, 15.029], [1.663, 4.382, 16.426], [8.003, 5.32, 16.464], [6.144, 8.8, 16.512], [7.074, 2.537, 16.526], [8.848, 7.928, 16.543], [5.189, 6.216, 16.555], [4.272, 3.423, 16.568], [2.503, 7.052, 16.579], [0.798, 1.678, 16.592], [3.428, 0.781, 16.644], [0.765, 6.107, 18.449], [6.143, 4.386, 18.387], [2.517, 2.637, 18.47], [7.895, 0.784, 18.441], [4.37, 7.95, 18.472], [3.437, 5.275, 18.437], [8.803, 3.5, 18.417], [5.249, 1.693, 18.438], [1.645, 8.816, 18.458], [7.03, 7.053, 18.434], [2.562, 7.046, 20.336], [7.899, 5.266, 20.326], [4.337, 3.495, 20.304], [0.751, 1.686, 20.338], [6.139, 8.841, 20.347], [1.642, 4.371, 20.358], [7.015, 2.591, 20.307], [3.445, 0.81, 20.327], [8.81, 7.937, 20.334], [5.239, 6.148, 20.311], [0.753, 6.175, 22.232], [6.103, 4.363, 22.223], [2.574, 2.571, 22.224], [7.906, 0.799, 22.226], [4.348, 7.937, 22.223], [3.449, 5.26, 22.218], [8.787, 3.475, 22.212], [5.24, 1.683, 22.21], [1.665, 8.836, 22.218], [7.011, 7.05, 22.218]]}}], "notes_on_the_results": {"notes": ["in cell 1 the two interfaces together are rich in the semiconductor's anions, as the search could choose among a face's endings and add atoms; a real contact with fewer to draw on could have another barrier", "the search could add or remove atoms at the chemical potentials given, as if from a reservoir, and the interface energy includes what that gained; had the two crystals been their only source, with pure elements left over or the alloy's proportions shifted, the same cells would give 1.28 J/m², or less if those elements reacted in turn", "along (001) this ordered alloy is a stack of pure planes, and the search tried only three of each face's four endings, so which parent compound's layer meets the contact, and a surplus of up to a plane, may come from that limit or from only a slight preference"]}, "run_times": ["structure search with the learned potential PET-MAD (140 atoms): 885 s on 16 vCPUs (AMD EPYC).", "r²SCAN relaxation in our DFT code (140 atoms): 498 s on 16 vCPUs (Intel Xeon).", "r²SCAN single point in our DFT code (140 atoms): 929 s on 60 vCPUs (Intel Xeon)."]}